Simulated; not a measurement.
{"formula": "BaSi7N10", "space_group": "Pc", "property": "electronic permittivity and Born charges", "method": {"name": "HSE06 perturbation theory, with the ions held, on the structure from r²SCAN", "program": "dft", "known_error": "In our tests of HSE06 on 19 crystals without moments, the electronic permittivity was typically 2% from the measured one, and at worst 35% too low."}, "notes": ["The indices and the reflectance, at normal incidence, hold well below the gap and above the vibrations, and the polarisability is by Clausius and Mossotti's relation. A single permittivity is a mean over directions, and the single index and the reflectance follow from the mean electronic permittivity. The principal indices are listed lowest first, and the birefringence is their spread.", "Tensors have x along a and y in the plane of a and b, and a Born tensor is that of the atom at its site's listed position, with a row for each direction of the field. An element's sites are numbered in the structure's order.", "The structure's stability wasn't tested in HSE06.", "The remaining notes are on the crystal's structure and ground state.", "The gap in r²SCAN is typically 20 to 30% too narrow, by our tests."], "values": {"electronic_permittivity": 3.98, "refractive_index": 1.99, "principal_refractive_indices": [1.988, 1.993, 2.003], "birefringence": 0.015, "reflectance_below_the_gap": 0.11, "electronic_polarisability_Å3_per_formula_unit": 25.4, "electronic_permittivity_tensor": [[3.99, 0, -0.03], [0, 3.97, 0], [-0.03, 0, 3.97]], "born_charges_e": [{"site": "Ba", "mean": 2.79, "tensor": [[2.92, 0.02, -0.03], [-0.02, 2.7, -0.01], [0.03, -0.02, 2.74]]}, {"site": "Si1", "mean": 3.37, "tensor": [[3.53, -0.28, -0.03], [-0.3, 3.38, -0.16], [0.03, -0.14, 3.19]]}, {"site": "Si2", "mean": 3.31, "tensor": [[3.21, 0.08, 0.16], [0.04, 3.32, 0.06], [0.13, -0.14, 3.39]]}, {"site": "Si3", "mean": 3.12, "tensor": [[3.22, -0.48, -0.28], [-0.48, 3.1, -0.06], [-0.43, -0.12, 3.04]]}, {"site": "Si4", "mean": 3.28, "tensor": [[2.82, 0.17, 0.04], [0.17, 3.61, -0.01], [0.08, 0, 3.4]]}, {"site": "Si5", "mean": 3.12, "tensor": [[3.2, 0.47, -0.35], [0.45, 3.09, 0.05], [-0.51, 0.08, 3.08]]}, {"site": "Si6", "mean": 3.25, "tensor": [[3.19, 0.24, -0.15], [0.15, 3.2, -0.09], [-0.03, 0.12, 3.35]]}, {"site": "Si7", "mean": 3.38, "tensor": [[3.5, 0.21, -0.1], [0.04, 3.43, -0.04], [-0.06, 0.06, 3.21]]}, {"site": "N1", "mean": -2.62, "tensor": [[-3.13, 0.1, 0.16], [0.1, -1.78, -0.04], [0.15, 0.01, -2.94]]}, {"site": "N2", "mean": -2.6, "tensor": [[-2.89, 0.87, 0.16], [0.99, -2.95, -0.06], [0.22, -0.03, -1.97]]}, {"site": "N3", "mean": -2.54, "tensor": [[-2.49, 0.54, -0.04], [0.59, -2.4, -0.13], [-0.08, -0.07, -2.73]]}, {"site": "N4", "mean": -2.54, "tensor": [[-2.4, 0.42, 0.2], [0.53, -2.95, 0.35], [0.27, 0.35, -2.25]]}, {"site": "N5", "mean": -2.55, "tensor": [[-2.5, 0.61, 0.04], [0.69, -2.29, -0.07], [0.02, -0.21, -2.85]]}, {"site": "N6", "mean": -2.61, "tensor": [[-1.7, 0.04, -0.08], [0.16, -3.17, 0.08], [-0.14, 0.04, -2.94]]}, {"site": "N7", "mean": -2.47, "tensor": [[-2.29, -0.26, 0.24], [-0.37, -2.92, -0.23], [0.26, -0.23, -2.21]]}, {"site": "N8", "mean": -2.56, "tensor": [[-2.5, -0.56, 0], [-0.66, -2.22, 0.13], [-0.03, 0.18, -2.95]]}, {"site": "N9", "mean": -2.55, "tensor": [[-2.66, -0.76, 0.28], [-0.75, -3.0, 0.22], [0.27, 0.14, -1.98]]}, {"site": "N10", "mean": -2.6, "tensor": [[-3.03, -0.03, -0.24], [-0.09, -2.16, 0.63], [-0.19, 0.61, -2.6]]}]}, "structure": {"cell": {"a": 6.873, "b": 6.718, "c": 9.626, "beta": 106.22}, "sites": [["Ba", "2a", 0.0003, 0.0947, 0.0009], ["Si", "2a", 0.1103, 0.3759, 0.3648], ["Si", "2a", 0.2932, 0.3655, 0.6798], ["Si", "2a", 0.4202, 0.0269, 0.3442], ["Si", "2a", 0.476, 0.3713, 0.9851], ["Si", "2a", 0.603, 0.0276, 0.6563], ["Si", "2a", 0.6635, 0.3814, 0.2888], ["Si", "2a", 0.8508, 0.3939, 0.5996], ["N", "2a", 0.0718, 0.3885, 0.5407], ["N", "2a", 0.2154, 0.159, 0.3417], ["N", "2a", 0.2559, 0.4156, 0.8487], ["N", "2a", 0.3913, 0.1324, 0.6963], ["N", "2a", 0.4616, 0.4629, 0.1487], ["N", "2a", 0.5137, 0.1171, 0.0003], ["N", "2a", 0.6379, 0.1307, 0.307], ["N", "2a", 0.6744, 0.4996, 0.9486], ["N", "2a", 0.8009, 0.1678, 0.6546], ["N", "2a", 0.881, 0.4223, 0.2352]], "relaxed_in": "r²SCAN", "starting_structure": "a calculated one from the Materials Project"}, "ground_state": {"method": "r²SCAN", "program": "dft", "energy_above_hull_meV_per_atom": 0, "magnetic_order": "none"}, "run_times": {"this_property": ["HSE06 single point (36 atoms, 8 k-points): 33 s on 16 vCPUs (AMD EPYC).", "HSE06 DFPT permittivity and Born charges with their ground state (36 atoms, 8 k-points, further k-points of its own for the field's response): 97 s on 16 vCPUs (AMD EPYC).", "Together these used 35 vCPU-minutes."]}}